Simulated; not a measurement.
{"material": "ZrO2 with Ga on 6.25% of the cation sites and compensating vacancies on 1.56% of the O sites, as a (001) film at +1% biaxial strain", "wanted": "its permittivity, stiffness and piezoelectric constants", "series": ["Fluorite oxides with 2 Ga on cation sites and 1 anion vacancy, in a cell of 32 formula units, as a (001) film at +1% strain: the host changes", "ZrO2 with 2 X on cation sites and 1 anion vacancy, in a cell of 32 formula units, as a (001) film at +1% strain: the element X changes", "ZrO2 with 2 Ga on cation sites and 1 anion vacancy, in a cell of 32 formula units, as a (001) film: the strain changes"], "method": "Plane-wave PAW DFT in our DFT code, at 0 K, in a neutral periodic cell of 32 formula units, Zr30Ga2O63, with a smooth cutoff centred at 570 eV (510 in HSE06). Structures were searched with the learned potential PET-MAD, and relaxed on the forces of r²SCAN+rVV10. The cations are in one fixed quasi-random arrangement. Vacancies and guest anions are on the lowest sites that a search of each stress-free phase found. The search for the tetragonal phase leans against forms in which Hf and Zr lose their eighth bond, so such a form can lie lower. The film is a bulk cell with no surfaces, whose plane is held at this strain from the same composition's stress-free polar phase (positive is tensile). It can stretch and shear out of that plane. The other phases are clamped to that plane, each in the lowest of the orientations that fit it best. One that wasn't found may last in an orientation that fits less well. Values in r²SCAN, PBEsol and LDA are each relaxed again in that functional, on its own lattice. Gaps are between the last filled and the first empty level on four k-points that include Γ, after a search for lower electronic states, and HSE06's are on the r²SCAN+rVV10 structures. Optical permittivities and Born charges are by perturbation theory, on k-points that our DFT code refines. The ions' harmonic response, the stiffness and the Berry phases are by finite differences on the k-point (¼, ¼, ¼).", "definitions": "Permittivities are relative and at fixed strain, stiffnesses are at fixed field, and piezoelectric constants are the proper ones. All are those of one domain, with no part from moving walls, hopping defects or a change of phase. Axes 1, 2 and 3 are x, y and z, which lie along or near each cell's a, b and c. In the polar phase a is the long axis, and c points along the polarisation as counted from the fluorite structure. The tetragonal phase has a cell like the fluorite's, and its fourfold axis is that of its largest shift, which is usually a. d33f is along the normal of the film, with the plane across it clamped. A mean is a third of the trace. Stiffnesses are the slopes of the stress in the strained state, and C13 is that of σ3. The effective polar frequency is that at which one vibration with all the Born charges' strength would give the ions' part of the permittivity. The shifts are means along axis 3, for a field or a strain along it, and linearity is tested only there. Coordinations are Hoppe's effective ones.", "known_errors": ["Mean errors of r²SCAN+rVV10 against measurements at room temperature, with marks that were set beforehand: monoclinic and polar fluorites' static permittivity, 17% on 4 values (mark 25%); bulk yttria-stabilised zirconia's static permittivity, 21% on 4 values (mark 20%) and 44% on 1 change with doping, which misses; doped tetragonal and cubic films' static permittivity, 41% on 6 values (mark 25%), which misses; yttria-stabilised zirconia's optical permittivity, 9% on 1 value (mark 10%).", "For HfO2 and its alloys alone, the sizes were off by these amounts: static permittivity −31 to +145% (8 values).", "For ZrO2 and its alloys alone, the sizes were off by these amounts: static permittivity −11 to +27% (6 values); optical permittivity +9% (1 value).", "Laboratories differ by up to about half on these permittivities. Stiffnesses, piezoelectric constants, strained films and uncompensated vacancies weren't checked against measurements.", "Against denser k-meshes, in one or two doped cells, the semilocal permittivities, stiffnesses and e33 moved by 0.2% at most, and the shears' e by under 2%, but the one k-point splits tetragonal HfO2's two equal principal values by up to 6%.", "In 16 polar cells VASP, along our DFT code's patterns of shifts, differed on average by 2.9% in the ions' part of ε33, 3.7% in e33 and 0.6% in C33.", "In 3 doped hafnias, the standard deviation between two or three quasi-random arrangements was 0 to 2% in the monoclinic phase's mean static permittivity, 1 to 5% in the polar one's, 18 to 39% in the tetragonal one's and 7 to 43% in e33.", "In 5 doped zirconias, the standard deviation between two or three quasi-random arrangements was 0 to 1% in the monoclinic phase's mean static permittivity, 1 to 10% in the polar one's, 2 to 7% in the tetragonal one's and 3 to 32% in e33."], "doubts": ["Some of these results are doubtful; see the notes after them."], "phases": {"polar orthorhombic (Pca2₁)": {"mean_static_permittivity": {"r²SCAN+rVV10": 28.9, "r²SCAN": 29.7, "PBEsol": 30.0, "LDA": 28.8}, "static_permittivity_normal_to_the_film": {"r²SCAN+rVV10": 35.4, "r²SCAN": 35.9, "PBEsol": 35.5, "LDA": 35.5}, "static_permittivity_11_22_33": {"r²SCAN+rVV10": [21.4, 29.8, 35.4], "r²SCAN": [21.7, 31.5, 35.9], "PBEsol": [22.9, 31.5, 35.5], "LDA": [21.8, 29.1, 35.5]}, "mean_optical_permittivity": {"r²SCAN+rVV10": 4.97, "r²SCAN": 4.95, "PBEsol": 5.43, "LDA": 5.42}, "e33_C_per_m2": {"r²SCAN+rVV10": -1.57, "r²SCAN": -1.41, "PBEsol": -1.54, "LDA": -1.69}, "e31_C_per_m2": {"r²SCAN+rVV10": -1.8, "r²SCAN": -2.07, "PBEsol": -1.77, "LDA": -0.99}, "e32_C_per_m2": {"r²SCAN+rVV10": -1.95, "r²SCAN": -1.89, "PBEsol": -1.87, "LDA": -1.76}, "e15_C_per_m2": {"r²SCAN+rVV10": -0.3, "r²SCAN": -0.37, "PBEsol": -0.34, "LDA": -0.21}, "e24_C_per_m2": {"r²SCAN+rVV10": 0.93, "r²SCAN": 0.92, "PBEsol": 0.94, "LDA": 1.01}, "d33f_pm_per_V": {"r²SCAN+rVV10": -4.33, "r²SCAN": -3.94, "PBEsol": -4.46, "LDA": -4.71}, "C11_C22_C33_GPa": {"r²SCAN+rVV10": [280, 366, 372], "r²SCAN": [257, 361, 371], "PBEsol": [276, 351, 357], "LDA": [311, 374, 372]}, "C23_C13_C12_GPa": {"r²SCAN+rVV10": [123, 90, 99], "r²SCAN": [122, 82, 89], "PBEsol": [120, 92, 99], "LDA": [128, 108, 119]}, "C44_C55_C66_GPa": {"r²SCAN+rVV10": [70, 52, 86], "r²SCAN": [69, 44, 79], "PBEsol": [66, 50, 84], "LDA": [68, 58, 93]}, "gap_eV": {"r²SCAN+rVV10": 3.97, "r²SCAN": 4.0, "PBEsol": 3.54, "LDA": 3.54, "HSE06": 5.09}, "lattice_constants_A": {"r²SCAN+rVV10": [5.314, 5.101, 5.049], "r²SCAN": [5.333, 5.112, 5.063], "PBEsol": [5.3, 5.091, 5.037], "LDA": [5.249, 5.057, 4.996]}, "what_explains_them_in_r²SCAN+rVV10": {"angles_deg": [90.4, 90.1, 90.0], "volume_per_cation_site_A3": 34.21, "density_g_per_cm3": 5.891, "by_element": {"Ga": {"coordination": 4.7, "bond_A": 1.953, "bader_charge_e": 2.0, "mean_born_charge_e": 3.48, "shift_against_O_pm_per_MV_per_cm": 1.2, "shift_against_O_pm_per_percent_of_strain": -1.32}, "Zr": {"coordination": 6.5, "bond_A": 2.143, "bader_charge_e": 2.69, "mean_born_charge_e": 5.34, "shift_against_O_pm_per_MV_per_cm": 1.37, "shift_against_O_pm_per_percent_of_strain": -1.12}, "O": {"coordination": 3.2, "bond_A": 2.131, "bader_charge_e": -1.34, "mean_born_charge_e": -2.65}}, "mean_stress_in_the_plane_GPa": 3.9, "anions'_mean_polar_shift_A": 0.227, "vacancies'_and_guest_anions'_sites": [{"what": "anion vacancy", "bonded_sites": ["Ga", "Zr", "Zr"], "nearest_dopant_A": 2.2}], "effective_polar_frequency_per_cm": 274, "ions'_part_of_the_permittivity_33": {"linear": 30.5, "between fields of ±1 MV/cm": 30.8}, "with_the_ions_clamped": {"e33_C_per_m2": 0.56, "C33_GPa": 420}, "ions'_part_of_e33_C_per_m2": {"linear": -2.12, "between strains of ±0.5%": -2.13}}}, "tetragonal (P4₂/nmc)": {"orientation": "It has its fourfold axis in the film's plane.", "mean_static_permittivity": {"r²SCAN+rVV10": 40.2, "r²SCAN": 18.4, "PBEsol": 18.7, "LDA": 42.9}, "static_permittivity_normal_to_the_film": {"r²SCAN+rVV10": 50.7, "r²SCAN": 20.5, "PBEsol": 20.8, "LDA": 52.4}, "static_permittivity's_principal_values": {"r²SCAN+rVV10": [18.6, 48.8, 53.3], "r²SCAN": [14.8, 19.4, 21.0], "PBEsol": [15.3, 19.5, 21.3], "LDA": [19.7, 52.0, 56.9]}, "mean_optical_permittivity": {"r²SCAN+rVV10": 4.95, "r²SCAN": 4.74, "PBEsol": 5.17, "LDA": 5.42}, "gap_eV": {"r²SCAN+rVV10": 4.22, "r²SCAN": 4.28, "PBEsol": 3.79, "LDA": 3.81, "HSE06": 5.35}, "lattice_constants_A": {"r²SCAN+rVV10": [5.314, 5.101, 5.05], "r²SCAN": [5.333, 5.112, 5.163], "PBEsol": [5.3, 5.091, 5.148], "LDA": [5.249, 5.057, 4.991]}, "share_of_Hf_and_Zr_with_eight_bonds_of_those_that_vacancies_allow": {"r²SCAN+rVV10": 0.72, "r²SCAN": 0.0, "PBEsol": 0.0, "LDA": 0.91}, "what_explains_them_in_r²SCAN+rVV10": {"angles_deg": [89.6, 87.4, 90.0], "volume_per_cation_site_A3": 34.19, "density_g_per_cm3": 5.896, "by_element": {"Ga": {"coordination": 4.0, "bond_A": 1.877, "bader_charge_e": 1.99, "mean_born_charge_e": 3.33, "shift_against_O_pm_per_MV_per_cm": 1.37}, "Zr": {"coordination": 6.2, "bond_A": 2.137, "bader_charge_e": 2.69, "mean_born_charge_e": 5.33, "shift_against_O_pm_per_MV_per_cm": 2.05}, "O": {"coordination": 3.0, "bond_A": 2.12, "bader_charge_e": -1.34, "mean_born_charge_e": -2.64}}, "mean_stress_in_the_plane_GPa": 4.0, "anions'_mean_tetragonal_shift_along_a_b_c_A": [0.32, 0.0, 0.03], "vacancies'_and_guest_anions'_sites": [{"what": "anion vacancy", "bonded_sites": ["Ga", "Zr", "Zr", "Zr"], "nearest_dopant_A": 2.4}], "effective_polar_frequency_per_cm": 224, "ions'_part_of_the_permittivity_33": {"linear": 45.7, "between fields of ±1 MV/cm": 46.5}}}, "monoclinic (P2₁/c)": {"orientation": "It has its long axis (when stress-free) in the film's plane and its twofold axis in the film's plane.", "mean_static_permittivity": {"r²SCAN+rVV10": 19.2, "r²SCAN": 19.5, "PBEsol": 20.0, "LDA": 19.0}, "static_permittivity_normal_to_the_film": {"r²SCAN+rVV10": 21.9, "r²SCAN": 22.3, "PBEsol": 22.9, "LDA": 21.7}, "static_permittivity's_principal_values": {"r²SCAN+rVV10": [16.2, 19.4, 22.1], "r²SCAN": [16.4, 19.6, 22.5], "PBEsol": [16.9, 20.2, 23.0], "LDA": [16.0, 19.3, 21.7]}, "mean_optical_permittivity": {"r²SCAN+rVV10": 4.79, "r²SCAN": 4.77, "PBEsol": 5.21, "LDA": 5.21}, "gap_eV": {"r²SCAN+rVV10": 4.14, "r²SCAN": 4.18, "PBEsol": 3.59, "LDA": 3.55, "HSE06": 5.25}, "lattice_constants_A": {"r²SCAN+rVV10": [5.314, 5.101, 5.181], "r²SCAN": [5.333, 5.112, 5.192], "PBEsol": [5.3, 5.091, 5.175], "LDA": [5.249, 5.057, 5.137]}, "what_explains_them_in_r²SCAN+rVV10": {"angles_deg": [90.2, 99.2, 90.0], "volume_per_cation_site_A3": 34.65, "density_g_per_cm3": 5.817, "by_element": {"Ga": {"coordination": 5.1, "bond_A": 1.973, "bader_charge_e": 2.0, "mean_born_charge_e": 3.5, "shift_against_O_pm_per_MV_per_cm": 0.62}, "Zr": {"coordination": 6.6, "bond_A": 2.128, "bader_charge_e": 2.68, "mean_born_charge_e": 5.27, "shift_against_O_pm_per_MV_per_cm": 0.66}, "O": {"coordination": 3.3, "bond_A": 2.12, "bader_charge_e": -1.34, "mean_born_charge_e": -2.62}}, "mean_stress_in_the_plane_GPa": -3.4, "vacancies'_and_guest_anions'_sites": [{"what": "anion vacancy", "bonded_sites": ["Ga", "Zr", "Zr"], "nearest_dopant_A": 2.1}], "effective_polar_frequency_per_cm": 350, "ions'_part_of_the_permittivity_33": {"linear": 17.0, "between fields of ±1 MV/cm": 17.0}}}}, "changes": {"from": "ZrO2 with Ga on 6.25% of the cation sites and compensating vacancies on 1.56% of the O sites, as a (001) film at 0% biaxial strain", "the polar phase's static permittivity normal to the film": {"r²SCAN+rVV10": -0.1, "r²SCAN": -0.2, "PBEsol": -0.4, "LDA": -0.4, "methods_agree_on_the_sign": "too close to tell"}, "the polar phase's e33, in C/m²": {"r²SCAN+rVV10": -0.29, "r²SCAN": -0.3, "PBEsol": -0.34, "LDA": -0.37, "methods_agree_on_the_sign": "yes"}, "the polar phase's d33 with its plane clamped, in pm/V": {"r²SCAN+rVV10": -0.94, "r²SCAN": -0.97, "PBEsol": -1.14, "LDA": -1.21, "methods_agree_on_the_sign": "yes"}, "the tetragonal phase's static permittivity normal to the film, with its fourfold axis in the film's plane": {"r²SCAN+rVV10": -4.7, "r²SCAN": -43.8, "PBEsol": -39.4, "LDA": 4.6, "methods_agree_on_the_sign": "no"}}, "r²SCAN+rVV10_structure_of_the_polar_phase": {"cell_A": [[10.627, 0.0, 0.0], [0.0, 10.202, 0.0], [-0.01, -0.063, 10.098]], "fractional_positions": {"Ga": "0.9996 0.9987 0.9929; 0.7736 0.5060 0.7340", "Zr": "0.9869 0.9937 0.4995; 0.0120 0.7615 0.7549; 0.0158 0.7638 0.2422; 0.9781 0.4934 0.9953; 0.9890 0.4955 0.4977; 0.0043 0.2542 0.7508; 0.0162 0.2544 0.2503; 0.7640 0.9908 0.7543; 0.7596 0.9862 0.2579; 0.7352 0.7467 0.9856; 0.7357 0.7564 0.5025; 0.7666 0.4919 0.2534; 0.7274 0.2732 0.9833; 0.7401 0.2642 0.5096; 0.4917 0.9911 0.0024; 0.4860 0.9923 0.5035; 0.5114 0.7514 0.7491; 0.5175 0.7527 0.2494; 0.4778 0.4899 0.0046; 0.4871 0.4921 0.5041; 0.5079 0.2546 0.7481; 0.5222 0.2560 0.2551; 0.2634 0.9918 0.7554; 0.2689 0.9923 0.2511; 0.2383 0.7547 0.0012; 0.2336 0.7580 0.5013; 0.2588 0.4938 0.7504; 0.2641 0.4885 0.2549; 0.2306 0.2526 0.0014; 0.2364 0.2575 0.5039", "O": "0.8587 0.8547 0.8689; 0.8877 0.8618 0.6216; 0.8611 0.8547 0.3703; 0.9018 0.9060 0.1202; 0.9275 0.6001 0.8260; 0.8195 0.5937 0.5720; 0.9341 0.5943 0.3208; 0.8191 0.5962 0.0813; 0.8428 0.3783 0.8608; 0.8937 0.3602 0.6182; 0.8652 0.3587 0.3712; 0.8827 0.3436 0.1137; 0.9122 0.1095 0.8680; 0.8278 0.1029 0.5940; 0.9261 0.0955 0.3277; 0.6100 0.8839 0.8734; 0.6376 0.8946 0.6246; 0.6145 0.8919 0.3737; 0.6504 0.8810 0.1226; 0.6775 0.6438 0.8175; 0.5661 0.6621 0.5693; 0.6817 0.6542 0.3265; 0.5665 0.6539 0.0716; 0.5900 0.3729 0.8877; 0.6432 0.3986 0.6382; 0.6162 0.3902 0.3814; 0.6354 0.3934 0.1282; 0.6716 0.1496 0.8279; 0.5721 0.1604 0.5746; 0.6864 0.1550 0.3344; 0.6029 0.1388 0.0896; 0.3616 0.8579 0.8766; 0.3865 0.8592 0.6266; 0.3639 0.8578 0.3762; 0.3994 0.8601 0.1252; 0.4258 0.5923 0.8274; 0.3190 0.5940 0.5752; 0.4328 0.5892 0.3238; 0.3141 0.5897 0.0794; 0.3474 0.3604 0.8761; 0.3867 0.3613 0.6268; 0.3660 0.3561 0.3785; 0.3882 0.3512 0.1277; 0.4279 0.0944 0.8328; 0.3239 0.0965 0.5819; 0.4356 0.0930 0.3275; 0.3278 0.0944 0.0774; 0.1087 0.8980 0.8846; 0.1374 0.8931 0.6287; 0.1115 0.8916 0.3772; 0.1558 0.8764 0.1350; 0.1780 0.6598 0.8248; 0.0690 0.6582 0.5778; 0.1792 0.6549 0.3261; 0.0631 0.6586 0.0693; 0.0989 0.3868 0.8741; 0.1371 0.3904 0.6255; 0.1158 0.3894 0.3755; 0.1349 0.3879 0.1250; 0.1732 0.1544 0.8261; 0.0709 0.1535 0.5804; 0.1812 0.1539 0.3305; 0.0711 0.1426 0.0832"}}, "notes_on_the_results": {"doubts": ["In r²SCAN+rVV10, r²SCAN and PBEsol the tetragonal cell has distorted with the cell's own period, and only 0 to 72% of the Hf and Zr that could have eight bonds keep them. That can halve its permittivity. The other methods are in a less distorted form.", "The methods disagree widely on the tetragonal phase's mean static permittivity: from 18.4 to 42.9."]}, "run_times": ["one phase's search with PET-MAD, and its r²SCAN+rVV10 relaxations in our DFT code, 3 runs (95 atoms): 657 to 851 s each on 4 vCPUs (AMD EPYC).", "one phase's search with PET-MAD, and its r²SCAN+rVV10 relaxations in our DFT code, 3 runs (95 atoms): 830 to 1,547 s each on 8 vCPUs (AMD EPYC).", "one phase's r²SCAN+rVV10 relaxations in our DFT code as a clamped film, with starts and steps from PET-MAD, 3 runs (95 atoms): 162 to 2,834 s each on 8 vCPUs (Intel Xeon).", "r²SCAN+rVV10 relaxations and responses to fields and strains, for 3 phases, in our DFT code (95 atoms): 4,208 s on 16 vCPUs (AMD EPYC).", "the phases relaxed again in r²SCAN, in our DFT code, with steps from PET-MAD (95 atoms): 326 s on 8 vCPUs (Intel Xeon).", "r²SCAN relaxations and responses to fields and strains, for 3 phases, in our DFT code (95 atoms): 1,649 s on 16 vCPUs (Intel Xeon).", "the phases relaxed again in PBEsol, in our DFT code, with steps from PET-MAD (95 atoms): 1,005 s on 8 vCPUs (Intel Xeon).", "PBEsol relaxations and responses to fields and strains, for 3 phases, in our DFT code (95 atoms): 1,239 s on 16 vCPUs (Intel Xeon).", "the phases relaxed again in LDA, in our DFT code, with steps from PET-MAD (95 atoms): 152 s on 8 vCPUs (AMD EPYC).", "LDA relaxations and responses to fields and strains, for 3 phases, in our DFT code (95 atoms): 735 s on 16 vCPUs (AMD EPYC).", "HSE06 single points in our DFT code, with a search for lower electronic states (95 atoms): 638 s on 16 vCPUs (AMD EPYC)."]}